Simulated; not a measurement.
{"formula": "VRhPdCu", "space_group": "P4mm", "property": "magnetocrystalline anisotropy and orbital moments", "method": {"name": "r²SCAN with spin–orbit coupling, in the projected form, by second variation, summed by tetrahedra", "program": "dft", "known_error": "On 20 ferromagnetic metals in our tests, given their measured structures and orders, it had the measured easy direction for 16 and the anisotropy constant within a factor of two for 10, but another order can reverse its sign. r²SCAN has no unique form for spins that can tilt. On 60 random magnets with small cells, in the DFT code but with smearing, older PAW data and coarser k-meshes, the spin–orbit part in its multicollinear form, which we trust less, differed from the projected form's by a median of 21%, and had the other sign for 6. In the projected form, second variation came within 10% of self-consistent runs for 56 of the 58 of those that had both."}, "notes": ["The anisotropy is for 0 K, and includes the dipolar energy. We haven't tested the orbital moments against measurements.", "The remaining notes are on the crystal's structure and ground state.", "r²SCAN can give a metal moments that are too large, or that the real one lacks, and can choose the wrong order."], "structure": {"cell": {"a": 3.097, "c": 5.627}, "sites": [["V", "1a", 0, 0, 0], ["Rh", "1b", 0.5, 0.5, 0.2236], ["Pd", "1b", 0.5, 0.5, 0.7256], ["Cu", "1a", 0, 0, 0.4791]], "relaxed_in": "r²SCAN", "starting_structure": "a calculated one from the Alexandria database"}, "values": {"anisotropy_constant_MJ_per_m3": 1.5, "anisotropy_energy_meV_per_magnetic_atom": 0.51, "easy_axis": "c", "direction_is_clear_of_the_k_point_error": true, "orbital_moments_μB": {"spins along c": {"V": -0.007, "Rh": 0.023}, "spins along a": {"V": -0.004, "Rh": 0.018}}}, "ground_state": {"method": "r²SCAN", "program": "dft", "energy_above_hull_meV_per_atom": 57, "magnetic_order": "antiferromagnetic"}, "notes_on_the_results": {"notes": ["In the calculated order, spins are parallel out to 4.38 Å, and opposed in all of the V–V pairs at 5.63 Å and in none at 6.19 Å. The real crystal's pattern can be another.", "Spin–orbit coupling is added to the collinear state by second variation. In r²SCAN the spin moments within atomic spheres are V ±1.00, Rh ±0.16, Pd ±0.05 μB.", "The easy axis is c. Spins at right angles to it, along a, cost 0.51 meV per magnetic atom more, so K = 1.50 MJ/m³, to within about 0.15 from the k-points and how they are summed.", "In meV per magnetic atom, the energy along a less that along c is made of +0.42 from spin–orbit coupling in second variation with smearing, +0.10 from removing the smearing and −0.01 from the dipolar fields between the atoms (without a sample's shape). Half the change in each element's spin–orbit energy is V +0.00, Rh +0.18, Pd +0.20, Cu +0.04. That splits what two elements cause together equally between them, and would add up to the first part if second order were exact.", "Orbital moments are means over a site's atoms, projected on orthogonalised (Löwdin) atomic orbitals, in second variation, and positive where parallel to the atom's spin.", "The dipolar part is summed over the spin density of the run without spin–orbit coupling. It leaves out each atom's field on itself, taking an atom to be all the points that lie nearest to it.", "In its projected form, r²SCAN sees the spin density only along the direction that is being tested, so a tilt of the spins away from that direction has no exchange field.", "The finest k-mesh has 11,664 points. The directions' energies are summed on it by tetrahedra, which have no smearing but converge more slowly with the k-mesh. The density, the spin and orbital moments and the elements' shares have a Gaussian smearing of 0.1 eV. The PAW data and the cutoff, of 495 eV, are the defaults of the DFT code."]}, "run_times": {"this_property": ["r²SCAN single point (8 atoms, 432 k-points, spin-polarised): 40 s on 4 vCPUs (Intel Xeon).", "NumPy and SciPy, dipolar sum over the spin density: 5 s on 4 vCPUs (Intel Xeon).", "r²SCAN single point with force-theorem magnetic anisotropy, continued from the converged state, 2 runs (8 atoms, 432 k-points, spin-polarised): 7.4 min (3,456-point k-mesh for the non-self-consistent bands) and 19 min (11,664-point k-mesh for the non-self-consistent bands) on 4 vCPUs (Intel Xeon).", "Together these used 1.8 vCPU-hours."]}}